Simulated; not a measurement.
{"formula": "Bi2Ga4O9", "space_group": "Pbam", "property": "band gap under pressure", "method": {"name": "r²SCAN, from cells of slightly less and more volume with the shape and atoms relaxed, at 0 K", "program": "dft", "known_error": "In our tests of r²SCAN on nine mostly stiff crystals without moments, the gap's dE/d ln V was on average 1.0 eV from the measured one and its dE/dP 7 meV per GPa, though a soft crystal's error per GPa can be many times that."}, "notes": ["The slopes leave out spin–orbit coupling, which can change them.", "The remaining notes are on the crystal's structure and ground state.", "With spin–orbit coupling a gap in r²SCAN is usually too narrow, so it needn't be nearer the real one than the gap without."], "caution": "The crystal's structure or ground state is in some doubt; see the notes after the results.", "structure": {"cell": {"a": 7.965, "b": 8.309, "c": 5.906}, "sites": [["Bi", "4g", 0.1748, 0.3297, 0], ["Ga", "4e", 0, 0, 0.2582], ["Ga", "4h", 0.1493, 0.6632, 0.5], ["O", "2d", 0, 0.5, 0.5], ["O", "4g", 0.1473, 0.0685, 0], ["O", "4h", 0.1321, 0.0927, 0.5], ["O", "8i", 0.1301, 0.7929, 0.2433]], "relaxed_in": "r²SCAN", "starting_structure": "a measured one from the Crystallography Open Database"}, "values": {"gap_slope_with_pressure_meV_per_GPa": -16.6, "gap_slope_with_log_volume_eV": 1.7, "least_direct_gap_slope_with_log_volume_eV": 2.41, "hydrostatic_bulk_modulus_GPa": 103}, "measured": ["The measured bulk modulus is 102 ± 8 GPa, by x-ray diffraction under pressure, on a powder (López-de-la-Torre et al., Journal of Solid State Chemistry, 2009).", "Crystals usually soften as they warm, so a modulus that is measured at room temperature tends to lie below the true one at 0 K."], "ground_state": {"method": "r²SCAN", "program": "dft", "energy_above_hull_meV_per_atom": 0, "band_gap_eV": 3.43, "band_gap_with_spin_orbit_eV": 3.27, "magnetic_order": "none"}, "notes_on_the_results": {"notes": ["With 2% less and more volume (steps of 0.02 in ln V), and the shape and atoms relaxed, the pressure changes by +2.15 and −1.97 GPa, which is a bulk modulus of 103 GPa. Each 1% of volume changes a by 0.43%, b by 0.32% and c by 0.25%.", "The r²SCAN gap changes by −38 meV when squeezed and by +31 meV when stretched, so dE/d ln V is 1.70 eV and dE/dP is −16.6 meV per GPa.", "The least direct gap changes by −52 meV when squeezed and by +45 meV when stretched, so its dE/d ln V is 2.41 eV and its dE/dP is −23.4 meV per GPa.", "The remaining notes are on the crystal's structure and ground state.", "The ground state's band edges weren't searched for again with spin–orbit coupling, so its gap with that may be too wide.", "Without spin–orbit coupling, a wide gap in r²SCAN of an oxide of Bi is typically within about 10% of the measured edge of absorption."]}, "run_times": {"this_property": ["r²SCAN relaxation in a fixed cell, 6 runs (30 atoms, 120 k-points): from 24 s (2 steps) to 98 s (6 steps) on 16 vCPUs (AMD EPYC), summing to 5.4 min.", "r²SCAN single point with band energies, 3 runs (30 atoms, 24 k-points, bands at 33 k-points): 10 to 17 s each on 16 vCPUs (AMD EPYC), summing to 40 s.", "Together these used 98 vCPU-minutes."]}}